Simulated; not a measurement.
{"formula": "Pd6ZnAl", "space_group": "P4/mmm", "property": "optical response and colour of a metal", "method": {"name": "r²SCAN", "program": "dft", "known_error": "In our tests on 21 metals, its reflectance near 633 nm missed the measured one by 4 percentage points in the median, but by 19 to 28 in copper, TiN and AuAl₂, and in an earlier test by 38 in VN."}, "notes": ["The spectrum is that of independent particles, without local fields or spin–orbit coupling. The free electrons' damping isn't calculated, but taken as 0.1 eV. The transitions between bands are smeared by 0.1 eV, and their lifetimes, which would smooth peaks and dips, are left out.", "A reflectance is a flat surface's at normal incidence, and the colour is that of its mirror reflection in daylight. They and ε are means over polarisations. The film is free-standing and has that mean ε, and the sunlight is AM1.5G. The sphere is far smaller than the wavelength, and a value for a range is a mean over photon energy.", "The lowest plasmon is taken as the first energy at which ε₁ rises through zero with an ε₂ under 2, or under 5 if that zero is sharp."], "values": {"unscreened_plasma_energy_of_free_electrons_eV": 5.64, "least_unscreened_plasma_energy_over_polarisations_eV": 5.44, "polarisation_of_plasmon_and_onset": "none, as they are those of the mean ε", "lowest_plasmon_eV": null, "interband_onset_eV": null, "reflectance_percent": {"450 nm": 62, "550 nm": 66, "633 nm": 61, "650 nm": 60}, "permittivity_at_633_nm": {"ε1": -2.8, "ε2": 29}, "interband_ε2": {"0.5 eV": 60, "0.75 eV": 44, "1 eV": 31, "1.25 eV": 20, "1.5 eV": 19, "2 eV": 29, "3 eV": 11, "5 eV": 5.6}, "plasmonic_quality_−ε1/ε2_at_633_nm": 0.1, "colour_CIELAB": {"L*": 85, "a*": -4, "b*": 3, "C*": 5}, "sunlight_absorbed_by_an_opaque_piece_percent": 34, "daylight_through_a_10_nm_film_percent": 18, "width_of_hyperbolic_range_eV": 0.0, "absorption_of_a_small_sphere_in_water_um2_per_um3": {"400 to 700 nm": 15, "700 to 1350 nm": 5.5}, "mean_interband_ε2_from_800_to_2500_nm": 33}, "structure": {"cell": {"a": 3.873, "c": 7.74}, "sites": [["Pd", "1a", 0, 0, 0], ["Pd", "1b", 0, 0, 0.5], ["Pd", "4i", 0, 0.5, 0.2525], ["Zn", "1c", 0.5, 0.5, 0], ["Al", "1d", 0.5, 0.5, 0.5]], "relaxed_in": "r²SCAN", "starting_structure": "a guess, made by putting other elements into a known structure and scaling its cell"}, "ground_state": {"method": "r²SCAN", "program": "dft", "energy_above_hull_meV_per_atom": 58, "magnetic_order": "none"}, "notes_on_the_results": {"notes": ["The free electrons' plasma energy is 5.64 eV (5.7 across c and 5.4 along c). The mean ε₁ first rises through zero at 1.65 eV, but with an ε₂ of 23 that is too damped to count as a plasmon. The mean ε has no plasmon up to 24 eV.", "Up to 8 eV, the mean ε₂ of the transitions between bands has a local peak of 29 at 2.0 eV. It is already over 1 at 0.3 eV, the lowest energy that is looked at, so no onset is given.", "The absorption of a small sphere of it in water has no strong, clear peak between 0.5 and 5 eV, but rises to 87 μm² per μm³ by 5 eV. The sphere's plasmon needs ε₁ near −3.5 and a small ε₂.", "From 1.62 eV to 1.67 eV, ε₁ is negative for one polarisation and positive for another. But to count as hyperbolic it has to be larger in size than ε₂ in both, and no such range is 0.05 eV wide. Within that stretch it comes nearest at 1.64 eV, where ε is −0.35 + 22i across c and 0.33 + 23i along c."]}, "run_times": {"this_property": ["r²SCAN single point with independent-particle optics (8 atoms, 512 k-points, 131 bands, k·p interpolation between the k-points): 1.9 min on 4 vCPUs (Intel Xeon)."]}}